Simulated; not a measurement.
{"formula": "Sr2Au3Sn", "space_group": "Imm2", "property": "electric field gradients and quadrupole couplings", "method": {"name": "r²SCAN", "program": "dft", "known_error": "These runs use's own PAW data, which differ from the ground state's."}, "notes": ["The gradients are for atoms at rest. Vzz is the tensor's principal value of largest size. A coupling is the size of eQVzz/h, for the isotope's tabulated quadrupole moment Q (Stone, IAEA, INDC(NDS)-0833, 2021). A site's number counts its element's sites in the structure's order.", "Spin–orbit coupling is left out, which can move the gradients at and beside Au and Sn. In our tests it moved some heavy elements' by next to nothing, and Bi's in Bi₂Se₃ by over half."], "caution": "Some of these results are doubtful; see the notes after them.", "values": {"sites": {"Sr1": {"Vzz_1e21_V_per_m2": 1.9, "asymmetry": 0.21, "isotope": "87Sr", "quadrupole_coupling_size_MHz": 14.0, "highest_NQR_line_MHz": 2.33}, "Sr2": {"Vzz_1e21_V_per_m2": -3.04, "asymmetry": 0.7, "isotope": "87Sr", "quadrupole_coupling_size_MHz": 22.4, "highest_NQR_line_MHz": 3.59}, "Au1": {"Vzz_1e21_V_per_m2": 31.3, "asymmetry": 0.25, "Vzz_axis": "along b", "isotope": "197Au", "quadrupole_coupling_size_MHz": 414, "highest_NQR_line_MHz": 209}, "Au2": {"Vzz_1e21_V_per_m2": 30.8, "asymmetry": 0.06, "Vzz_axis": "along a", "isotope": "197Au", "quadrupole_coupling_size_MHz": 408, "highest_NQR_line_MHz": 204}, "Au3": {"Vzz_1e21_V_per_m2": 29.6, "asymmetry": 0.4, "Vzz_axis": "along b", "isotope": "197Au", "quadrupole_coupling_size_MHz": 391, "highest_NQR_line_MHz": 201}, "Sn": {"Vzz_1e21_V_per_m2": 5.77, "asymmetry": 0.01}}}, "structure": {"cell": {"a": 4.452, "b": 4.45, "c": 16.838}, "sites": [["Sr", "2a", 0, 0, 0], ["Sr", "2b", 0, 0.5, 0.2679], ["Au", "2a", 0, 0, 0.4257], ["Au", "2a", 0, 0, 0.5865], ["Au", "2b", 0, 0.5, 0.8325], ["Sn", "2b", 0, 0.5, 0.6706]], "relaxed_in": "r²SCAN", "starting_structure": "a calculated one from the Alexandria database"}, "ground_state": {"method": "r²SCAN", "program": "dft", "energy_above_hull_meV_per_atom": 85, "magnetic_order": "none"}, "notes_on_the_results": {"notes": ["By Löwdin's projections in the DFT code, Au1's d orbitals hold 9.72 electrons, and dxy + dx²−y² − (dxz + dyz)/2 − dz² is −0.01, with z along the axis of Vzz; Au2's d orbitals hold 9.68 electrons, and dxy + dx²−y² − (dxz + dyz)/2 − dz² is −0.07, with z along the axis of Vzz; Au3's d orbitals hold 9.70 electrons, and dxy + dx²−y² − (dxz + dyz)/2 − dz² is −0.02, with z along the axis of Vzz. These counts move charge from anions to cations, so they compare only between sites with like neighbours, and to about 0.03 electron. A positive imbalance makes Vzz more positive, but uneven p orbitals, which aren't counted, often outweigh it.", "The gradient at Au1, Au2 and Au3 is less sure than the known error says. Those of linear gold(I) were 11 to 38% too small, and those of square-planar gold(III) up to 1.9 mm/s off, most of all where the measured one is near zero.", "At Sr1, Sr2 and Sn, a coarser mesh of k-points may change the gradient by up to a quarter, or by 0.04 × 10²¹ V/m² where it is small.", "The remaining notes are on the crystal's structure and ground state.", "Another structure of this formula, one from Alexandria in space group Pmm2, lies 50 meV per atom below the crystal."]}, "run_times": {"this_property": ["r²SCAN single point with electric field gradients (6 atoms, 2,352 k-points): 1.8 min on 4 vCPUs (Intel Xeon).", "r²SCAN single point with electric field gradients on a coarser k-mesh as a check (6 atoms, 1,125 k-points): 85 s on 4 vCPUs (Intel Xeon).", "r²SCAN single point (6 atoms, 512 k-points): 53 s on 4 vCPUs (Intel Xeon).", "Together these used 16 vCPU-minutes."]}}